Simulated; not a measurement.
{"material": "amorphous SiO₂/largely crystalline HfO₂ with an oxide layer of 75% Li and 25% Al", "family": "dipole layers between amorphous silica and largely crystalline hafnia", "design": {"dopant": "Al", "codopant": "Li", "share": 75}, "added_cations_1e14_per_cm2": {"Al": 1.81, "Li": 5.44}, "method": "Learned potentials made this structure. NEP89 quenched the two films, and PET-MAD relaxed them, and then, with every mass set to 25 u, melted the middle of the stack at 5000 K, held it at 3200 K for 4.5 ps, cooled it to 1400 K in 9 ps and then to 100 K, and relaxed it. r²SCAN at 500 eV (PAW, Γ point, dipole correction) then relaxed it for up to 12 steps, towards 0.12 eV/Å. Atoms tagged 0 stayed where the potentials put them, and those tagged 2 moved as one body. The undoped stacks' and crystalline oxides' values were calculated beforehand in the DFT code, with the same PAW files. A threshold shift is the vacuum step of a blank, which is the same stack with a layer of HfO₂, less this stack's.", "check_against_measurements": "This method missed its check: for six elements, differences between mean shifts were 0.32 V off, where 0.25 was allowed and predicting no change gives 0.44. That supports a large change's direction, and not its size. The other quantities are unchecked. Measured with Al alone, in other stacks: +40 mV for each 10¹⁴/cm² (Suarez-Segovia et al., IEEE Electron Device Letters), and +0.12 V for 0.56 nm of its oxide (Zheng et al., IEEE Transactions on Electron Devices, 2022). No measured shift was compared for Li.", "limits": "There is no silicon channel, gate metal or fixed charge, and the layer was put at the interface by hand. The potentials have no explicit long-range electrostatics. PET-MAD's energies favour large dipoles more than r²SCAN's do, so it probably exaggerates differences between layers. The slab's free faces can set its gap. The melt's height is fixed by an assumed volume for each oxide, which the added thickness mostly repeats.", "note": "This is one small glass. Its step scatters from glass to glass by 0.6 to 1.2 V, depending on the layer, so only the mean of many is a prediction. A state's shares are as the DFT code divides it among the atoms, and another division would give other shares.", "zero_of_the_shifts": "The blank only adds HfO₂ to HfO₂, which should shift nothing, yet its vacuum step lies 0.26 ± 0.05 V from that of the stack with no layer, for an unknown cause. So the zero of these shifts is unsure by about that much, and those from the blank were mostly more negative than the measured ones.", "threshold_shift_of_all_cells_V": {"mean": -0.633, "standard_error": 0.081, "cells": 126, "mean_from_the_stack_with_no_layer": -0.372}, "r2SCAN": {"vacuum_step_hafnia_less_silica_eV": -0.455, "slab_gap_eV": 4.553, "highest_filled_state_shares": {"O": 0.94, "Si": 0.0, "Hf": 0.04, "Li": 0.01, "Al": 0.01}, "lowest_empty_state_shares": {"O": 0.42, "Si": 0.03, "Hf": 0.55, "Li": 0.0, "Al": 0.0}, "threshold_shift_V": -1.094, "largest_force_left_eV_per_angstrom": 0.113, "dopants": {"Al": {"effective_coordination_number": 4.18, "oxygen_bond_angstrom": 1.794, "share_of_its_oxygens_on_Si": 0.78, "share_of_its_oxygens_on_Hf": 0.33}, "Li": {"effective_coordination_number": 3.26, "oxygen_bond_angstrom": 1.954, "share_of_its_oxygens_on_Si": 0.71, "share_of_its_oxygens_on_Hf": 0.43}}, "Si_O_Si_bridges": 42, "oxygens_on_one_Si": 13, "O_O_bonds": 0}, "structure_from_the_learned_potentials": {"cell_angstrom": [10.5, 10.5, 28.0], "elements": "O O Si O O O O O O O Si O O O Si Si O O Si Si O O Si Si O O Si O Si Si O Si Si Si Si Si O Si Si O Si O Si O O O O O Si O O O O O O Si O O O O O O O Si O O Si O O O O O Hf O O Hf O O O O O Hf Hf Hf O Hf O O O O Hf O O O Hf O O Hf Hf O O O O O O O Hf O O O Hf Hf Hf O O O O O O O O Hf O O O Hf Hf Hf O Hf O Hf O O Hf O O O O Hf Hf Hf O O O Li O O O O Li O Li Li Li Al Al Li", "tags": "01011101001011010000100101111100011100000000010100001111011111011111100021121221221111222221221111221121121221112112212122112112122221121122122111111111111111", "positions_angstrom": [[8.918, 8.432, 8.563], [4.906, 8.139, 12.375], [9.775, 1.052, 7.33], [6.917, 8.166, 10.506], [8.161, 10.346, 10.233], [5.779, 10.339, 11.206], [4.837, 8.443, 8.161], [0.508, 3.987, 13.293], [6.283, 1.078, 8.777], [0.777, 1.049, 6.742], [5.755, 8.041, 13.817], [5.702, 6.305, 5.733], [0.948, 9.978, 10.459], [4.859, 7.025, 10.182], [7.134, 6.383, 6.605], [2.725, 10.101, 15.219], [3.78, 4.45, 5.478], [2.109, 9.531, 5.618], [1.842, 8.138, 6.459], [5.511, 2.351, 8.132], [8.742, 5.656, 15.121], [2.535, 3.349, 7.432], [4.111, 5.93, 6.129], [7.754, 3.759, 10.568], [6.579, 3.515, 7.909], [2.068, 1.109, 15.073], [0.582, 1.049, 10.109], [0.359, 4.659, 10.773], [0.679, 8.422, 11.015], [8.371, 8.754, 10.056], [4.159, 5.885, 7.753], [8.142, 3.76, 7.631], [2.794, 3.078, 9.001], [1.778, 5.041, 13.596], [1.702, 5.547, 10.667], [10.35, 3.555, 11.832], [8.94, 2.442, 7.03], [2.239, 0.499, 6.316], [9.228, 8.556, 6.973], [8.087, 7.658, 6.203], [5.133, 6.892, 8.596], [8.111, 5.044, 6.606], [3.501, 2.99, 6.167], [4.367, 2.756, 9.2], [4.866, 2.257, 6.657], [3.684, 9.982, 13.911], [2.849, 6.98, 5.81], [6.479, 4.635, 10.839], [3.508, 9.333, 8.491], [3.264, 0.193, 7.597], [6.653, 6.576, 8.148], [2.259, 8.384, 8.028], [7.872, 7.857, 15.875], [9.566, 8.222, 11.015], [1.347, 7.096, 10.249], [5.266, 8.647, 10.808], [0.204, 7.961, 6.516], [2.612, 4.542, 9.755], [7.142, 2.206, 10.83], [7.057, 7.084, 13.439], [6.318, 9.571, 13.99], [1.65, 8.922, 15.231], [8.663, 4.085, 9.142], [6.818, 0.726, 10.284], [3.801, 9.375, 10.131], [8.771, 3.803, 11.853], [8.334, 7.077, 14.492], [1.893, 1.863, 9.562], [0.142, 1.994, 11.386], [9.102, 10.183, 6.721], [2.8, 1.732, 5.385], [9.939, 0.973, 8.95], [10.338, 8.062, 22.188], [5.076, 0.012, 18.901], [8.581, 0.008, 19.027], [6.838, 2.814, 22.191], [1.61, 2.714, 18.449], [1.591, 4.107, 22.563], [3.338, 1.339, 20.801], [5.338, 8.034, 18.187], [10.336, 9.314, 20.605], [3.338, 2.813, 22.189], [5.262, 1.352, 17.182], [10.23, 9.245, 18.386], [9.995, 10.492, 16.917], [8.726, 6.394, 17.159], [8.588, 1.668, 22.615], [3.338, 6.59, 20.803], [6.839, 6.589, 20.803], [8.586, 9.357, 22.563], [8.588, 5.477, 21.09], [8.44, 7.982, 18.499], [10.339, 6.591, 20.799], [1.587, 1.666, 22.613], [4.931, 6.48, 16.984], [5.285, 1.328, 15.133], [5.012, 7.368, 15.102], [10.386, 3.728, 18.47], [3.338, 8.063, 22.19], [5.088, 1.667, 22.614], [1.604, 10.003, 18.861], [1.616, 5.296, 18.874], [10.337, 1.34, 20.802], [6.954, 10.494, 16.981], [2.954, 4.198, 14.248], [5.088, 6.917, 22.615], [3.562, 2.39, 14.644], [6.837, 9.312, 20.606], [10.337, 4.064, 20.608], [8.605, 2.71, 18.92], [6.897, 9.208, 18.54], [8.561, 1.398, 17.417], [6.839, 8.062, 22.19], [2.985, 7.56, 17.559], [10.39, 5.078, 16.938], [5.084, 4.108, 22.563], [8.584, 4.109, 22.565], [5.112, 2.716, 18.762], [6.838, 1.34, 20.803], [3.372, 5.159, 16.832], [8.59, 6.916, 22.615], [5.088, 0.226, 21.09], [6.749, 5.536, 17.079], [3.6, 10.203, 16.649], [3.338, 4.063, 20.605], [3.355, 3.771, 18.419], [6.794, 3.993, 18.503], [1.587, 0.227, 21.088], [5.013, 5.26, 18.911], [5.088, 5.477, 21.091], [5.087, 9.357, 22.563], [8.586, 0.228, 21.09], [6.838, 4.062, 20.607], [0.114, 7.578, 17.313], [3.437, 9.244, 18.449], [1.586, 9.358, 22.561], [9.94, 2.628, 16.694], [8.6, 5.233, 18.899], [3.338, 9.312, 20.606], [10.338, 2.813, 22.191], [1.593, 6.213, 17.024], [1.587, 5.477, 21.091], [1.587, 6.917, 22.615], [4.517, 1.925, 12.88], [3.735, 2.617, 16.675], [3.115, 9.016, 12.406], [9.59, 7.881, 13.91], [2.303, 5.64, 12.184], [1.359, 6.25, 14.64], [6.909, 2.595, 16.978], [5.281, 3.157, 11.498], [1.348, 8.4, 12.488], [6.423, 6.338, 11.378], [0.973, 1.452, 16.732], [9.771, 4.087, 15.35], [0.795, 7.924, 14.092], [5.201, 0.41, 13.583], [7.526, 9.609, 15.423]]}, "structure_after_r2SCAN": {"cell_angstrom": [10.5, 10.5, 28.0], "elements": "O O Si O O O O O O O Si O O O Si Si O O Si Si O O Si Si O O Si O Si Si O Si Si Si Si Si O Si Si O Si O Si O O O O O Si O O O O O O Si O O O O O O O Si O O Si O O O O O Hf O O Hf O O O O O Hf Hf Hf O Hf O O O O Hf O O O Hf O O Hf Hf O O O O O O O Hf O O O Hf Hf Hf O O O O O O O O Hf O O O Hf Hf Hf O Hf O Hf O O Hf O O O O Hf Hf Hf O O O Li O O O O Li O Li Li Li Al Al Li", "tags": "01011101001011010000100101111100011100000000010100001111011111011111100021121221221111222221221111221121121221112112212122112112122221121122122111111111111111", "positions_angstrom": [[8.918, 8.432, 8.563], [4.895, 8.185, 12.296], [9.775, 1.052, 7.33], [6.878, 8.243, 10.412], [8.156, 10.393, 10.242], [5.762, 10.421, 11.223], [4.837, 8.443, 8.161], [0.586, 4.058, 13.196], [6.283, 1.078, 8.777], [0.777, 1.049, 6.742], [5.818, 8.182, 13.682], [5.702, 6.305, 5.733], [0.958, 9.979, 10.362], [4.842, 7.03, 10.169], [7.134, 6.383, 6.605], [2.807, 10.244, 14.931], [3.78, 4.45, 5.478], [2.109, 9.531, 5.618], [1.842, 8.138, 6.459], [5.511, 2.351, 8.132], [8.824, 5.811, 14.847], [2.535, 3.349, 7.432], [4.111, 5.93, 6.129], [7.77, 3.802, 10.57], [6.579, 3.515, 7.909], [2.113, 1.23, 14.779], [0.589, 1.057, 10.094], [0.354, 4.628, 10.661], [0.657, 8.423, 10.902], [8.358, 8.805, 10.034], [4.159, 5.885, 7.753], [8.142, 3.76, 7.631], [2.794, 3.078, 9.001], [1.849, 5.144, 13.442], [1.655, 5.573, 10.533], [10.379, 3.571, 11.78], [8.94, 2.442, 7.03], [2.239, 0.499, 6.316], [9.228, 8.556, 6.973], [8.087, 7.658, 6.203], [5.133, 6.892, 8.596], [8.111, 5.044, 6.606], [3.501, 2.99, 6.167], [4.367, 2.756, 9.2], [4.866, 2.257, 6.657], [3.735, 10.14, 13.604], [2.849, 6.98, 5.81], [6.51, 4.704, 10.803], [3.508, 9.333, 8.491], [3.264, 0.193, 7.597], [6.653, 6.576, 8.148], [2.259, 8.384, 8.028], [7.907, 8.013, 15.62], [9.542, 8.262, 10.986], [1.232, 7.091, 10.079], [5.256, 8.655, 10.759], [0.204, 7.961, 6.516], [2.618, 4.56, 9.693], [7.147, 2.26, 10.809], [7.102, 7.219, 13.224], [6.374, 9.706, 13.776], [1.759, 9.045, 14.994], [8.663, 4.085, 9.142], [6.818, 0.781, 10.29], [3.81, 9.409, 10.116], [8.802, 3.824, 11.844], [8.394, 7.232, 14.256], [1.9, 1.865, 9.552], [0.148, 1.992, 11.375], [9.102, 10.183, 6.721], [2.8, 1.732, 5.385], [9.939, 0.973, 8.95], [10.434, 8.228, 21.858], [5.18, 0.197, 18.565], [8.676, 0.19, 18.691], [6.933, 2.981, 21.86], [1.698, 2.853, 18.136], [1.686, 4.274, 22.232], [3.433, 1.505, 20.471], [5.427, 8.205, 17.943], [10.432, 9.48, 20.274], [3.433, 2.979, 21.858], [5.367, 1.513, 16.821], [10.324, 9.423, 18.052], [10.057, 10.631, 16.561], [8.824, 6.558, 16.894], [8.684, 1.835, 22.284], [3.433, 6.756, 20.472], [6.934, 6.755, 20.472], [8.682, 9.524, 22.232], [8.684, 5.643, 20.76], [8.542, 8.156, 18.202], [10.434, 6.758, 20.468], [1.682, 1.833, 22.282], [5.009, 6.62, 16.795], [5.373, 1.495, 14.759], [5.073, 7.512, 14.941], [10.484, 3.879, 18.161], [3.434, 8.229, 21.859], [5.183, 1.833, 22.284], [1.696, 10.181, 18.518], [1.698, 5.426, 18.576], [10.433, 1.507, 20.472], [7.053, 10.661, 16.639], [3.086, 4.345, 14.006], [5.184, 7.083, 22.284], [3.622, 2.494, 14.324], [6.932, 9.479, 20.276], [10.432, 4.23, 20.278], [8.688, 2.874, 18.592], [6.997, 9.379, 18.209], [8.649, 1.57, 17.08], [6.935, 8.228, 21.859], [3.071, 7.708, 17.327], [10.479, 5.24, 16.652], [5.179, 4.274, 22.233], [8.68, 4.275, 22.234], [5.216, 2.877, 18.414], [6.934, 1.506, 20.472], [3.451, 5.302, 16.548], [8.686, 7.083, 22.284], [5.183, 0.393, 20.759], [6.846, 5.692, 16.806], [3.721, 10.349, 16.321], [3.433, 4.229, 20.274], [3.437, 3.898, 18.098], [6.897, 4.132, 18.178], [1.682, 0.394, 20.757], [5.097, 5.413, 18.61], [5.183, 5.644, 20.76], [5.183, 9.523, 22.232], [8.682, 0.394, 20.759], [6.933, 4.228, 20.276], [0.202, 7.746, 16.994], [3.541, 9.424, 18.136], [1.681, 9.524, 22.23], [10.045, 2.785, 16.377], [8.701, 5.396, 18.597], [3.434, 9.478, 20.275], [10.434, 2.979, 21.86], [1.686, 6.374, 16.761], [1.682, 5.644, 20.76], [1.682, 7.083, 22.284], [4.499, 2.048, 12.539], [3.802, 2.736, 16.354], [3.11, 9.148, 12.17], [9.655, 8.059, 13.715], [2.275, 5.753, 12.013], [1.42, 6.358, 14.46], [7.01, 2.767, 16.626], [5.22, 3.298, 11.302], [1.412, 8.405, 12.316], [6.394, 6.375, 11.431], [1.043, 1.586, 16.404], [9.836, 4.238, 15.082], [0.854, 8.026, 13.933], [5.26, 0.527, 13.202], [7.682, 9.786, 15.111]]}, "run_times": ["melt and quench of 2 cells with the learned potential PET-MAD, 64 runs (158 atoms): 1,994 to 8,509 s each on 4 vCPUs (AMD EPYC, Intel Xeon).", "r²SCAN relaxation, 126 runs (158 atoms): 89 to 1,089 s each on 16 vCPUs (AMD EPYC, Intel Xeon).", "HSE06 single point, 4 runs (158 atoms): 384 to 628 s each on 16 vCPUs (AMD EPYC, Intel Xeon)."]}